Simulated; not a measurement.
{"material": "amorphous Nb₇₆Ti₂₄ oxide", "nominal_atomic_percent": {"Nb": 22.49, "O": 70.41, "Ti": 7.1}, "how_its_cells_were_made": "The learned potential PET-MAD-S 1.6 cooled 6 melts of about 98 atoms (starting temperature 3100 to 3600 K) at 68 to 79 K/ps, with its pressure corrected to DFT's, to 45% of their starting temperature, and then to 300 K in a few ps. VASP, in r²SCAN+rVV10 without spin, then relaxed each glass's atoms and volume at 0 K. Springs kept the hot anions from pairing. So fast a quench leaves more disorder than a real glass has, and the composition may really crystallise or unmix.", "cell": "Number 6 of 6. One cell's values scatter about the glass's.", "atoms_in_the_cell": {"Nb": 22, "O": 69, "Ti": 7}, "structure": {"method": "A learned potential's quench, last relaxed in r²SCAN+rVV10 by our DFT code.", "cubic_cell_side_angstrom": 11.05, "positions_angstrom": {"Nb": [[5.89, 4.93, 2.32], [9.9, 10.74, 2.88], [1.96, 1.07, 4.24], [5.14, 10.43, 3.21], [9.79, 1.79, 5.66], [8.67, 0.41, 0.05], [1.14, 9.97, 9.51], [3.51, 7.69, 3.82], [1.33, 3.62, 6.09], [0.02, 4.86, 8.97], [7.87, 8.18, 1.91], [4.37, 9.04, 0.16], [6.06, 4.68, 9.95], [6.11, 9.99, 6.32], [3.78, 8.25, 6.99], [5.96, 6.42, 5.41], [8.26, 6.06, 8.08], [2.58, 3.31, 1.24], [5.27, 1.67, 1.01], [0.37, 5.8, 3.14], [0.79, 9.39, 6.37], [10.23, 3.19, 0.76]], "O": [[1.74, 7.12, 3.45], [2.41, 2.2, 2.94], [4.01, 6.66, 5.65], [6.81, 6.59, 9.5], [4.51, 3.62, 2.0], [4.48, 4.92, 9.11], [0.12, 3.04, 9.57], [5.76, 8.05, 6.81], [3.52, 7.11, 8.37], [10.37, 4.89, 10.99], [3.5, 1.82, 0.39], [6.65, 5.61, 6.88], [4.73, 6.29, 3.31], [5.77, 5.59, 0.59], [0.64, 10.91, 3.07], [9.76, 4.7, 7.69], [3.32, 10.93, 4.02], [0.23, 2.35, 4.62], [7.38, 3.8, 2.25], [6.06, 0.05, 4.86], [6.91, 0.71, 0.44], [7.5, 6.47, 2.3], [9.19, 8.81, 3.3], [10.79, 8.39, 5.27], [8.97, 6.74, 6.46], [2.73, 4.49, 10.91], [0.85, 2.45, 0.88], [2.63, 2.38, 5.63], [7.17, 7.57, 4.6], [5.95, 3.01, 10.84], [5.35, 9.12, 9.63], [6.71, 9.58, 2.74], [6.28, 8.37, 0.68], [0.81, 0.06, 5.74], [7.61, 4.37, 8.92], [2.7, 9.9, 10.52], [8.96, 2.3, 10.68], [8.66, 7.75, 0.14], [9.98, 4.04, 2.48], [10.55, 0.2, 10.06], [9.81, 6.5, 9.25], [1.97, 9.06, 7.99], [10.6, 9.55, 7.87], [1.38, 0.62, 8.52], [8.12, 8.19, 8.34], [3.92, 8.75, 2.31], [3.57, 7.3, 0.03], [2.41, 8.54, 5.57], [8.73, 3.2, 5.08], [1.18, 6.31, 9.79], [1.54, 4.68, 2.25], [0.19, 8.71, 10.56], [0.93, 4.97, 4.92], [4.81, 8.92, 4.63], [7.0, 10.89, 7.64], [0.0, 2.57, 7.02], [4.72, 10.71, 1.16], [8.25, 9.38, 6.1], [9.45, 0.83, 7.41], [6.7, 4.96, 4.29], [5.5, 1.31, 2.82], [9.23, 0.38, 4.51], [1.54, 4.59, 7.73], [8.16, 10.14, 9.77], [4.35, 10.09, 7.07], [10.76, 6.84, 1.68], [9.57, 1.24, 1.8], [9.06, 9.99, 1.24], [9.58, 5.96, 4.03]], "Ti": [[8.68, 9.97, 7.86], [8.95, 7.9, 5.11], [7.11, 8.37, 9.95], [3.02, 6.07, 9.86], [10.46, 7.12, 10.94], [8.51, 4.46, 3.7], [10.87, 1.46, 8.68]]}}, "density": {"method": "The volume that VASP's r²SCAN+rVV10 gave after the learned potential's quench.", "known_error": "It was 4% from the measured density (root mean square) in 45 oxide glasses and dense films.", "g_per_cm3": 4.29}, "thermal_conductivity": {"method": "Calculated by the harmonic theory of Allen and Feldman, in r²SCAN+rVV10 without spin, by our plane-wave PAW DFT code. That relaxed the cell's atoms again at its volume, to 0.003 eV/Å, and found its force constants by perturbation theory, at 500 eV and Γ. They were interpolated to 4×4×4 wavevectors, with the long-ranged forces of the Born charges. A mode's diffusivity sums its couplings to the others by the heat flux, and we gave that sum's delta function a Gaussian's standard deviation of 1.2 meV, which is four spacings of the lower half of the modes. The modes have Bose–Einstein statistics, and the structure is frozen at every temperature. Anharmonicity, the long free paths of sound waves, any electrons' heat and a film's interfaces are left out.", "known_error": "It usually reads low, and it failed its check on films. For about 55 bulk oxide glasses at room temperature, it gave a median 0.8 of the measured value, and 0.65 to 1.1 for eight in ten. About a quarter of those were measured as diffusivities, which we multiplied by our own heat capacities. For 19 oxide and nitride films the median was 0.8 too, but that range was 0.5 to 1.6, and it predicted the changes between one laboratory's films no better than assuming none. In–Zn and In–Ga–Zn oxides read 0.45 to 0.75, and no oxide of Hf or Zr could be checked. Other temperatures are nearly unchecked, and the cold values can be much lower still, as Si₃N₄'s was at 100 K.", "at_300_k_w_per_m_k": 0.887, "along_x_y_and_z_at_300_k_w_per_m_k": [0.9, 0.838, 0.922], "by_temperature_w_per_m_k": {"100 K": 0.434, "150 K": 0.608, "200 K": 0.732, "250 K": 0.821, "300 K": 0.887, "400 K": 0.971, "500 K": 1.02, "600 K": 1.05}}, "dielectric_response": {"method": "Perturbation theory in r²SCAN+rVV10 by our DFT code, on a shifted 2×2×2 mesh, with the ions' part from the harmonic modes at Γ. One soft mode can dominate that part in a cell.", "known_error": "These weren't themselves checked against measurements. In 356 oxide cells both constants were a median 2% above those of a method in VASP, whose static constant erred by about 25% against measured oxides. That one was 1.6 to 1.8 times too high for five of nine films with much La or Zr, and only 0.4 to 0.6 of the four highest measured constants, those of Nb₂O₅, SrTa₂O₆, LaLuO₃ and a bismuth borate.", "electronic_dielectric_constant": 4.83, "static_dielectric_constant": 29.5, "mean_born_charges_e": {"Nb": 6.34, "O": -2.59, "Ti": 5.6}}, "run_times": ["r²SCAN+rVV10 relaxation, perturbation theory with a field and Allen–Feldman sums in our DFT code (98 atoms): 551 s on 16 vCPUs (AMD EPYC)."]}